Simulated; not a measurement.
{"formula": "HfZrO4", "space_group": "Cmmm", "property": "point defect", "of": {"defect": "Yb on Zr's site"}, "method": {"name": "r²SCAN supercell at one k-point, searched from several starting structures in PBEsol, corrected for its size, and set against HSE06's band edges", "program": "VASP 6.6.1, with our DFT code for the band edges and the permittivity, and pydefect 0.10.1 for the correction", "known_error": "Levels of a 4f shell weren't checked against measurement, but in r²SCAN Eu's lay 1.1 and 2.9 eV nearer the valence band, in two crystals, than an empirical model of spectra puts them; formation energies were 0.5 eV off for Schottky and Frenkel pairs, nearly all in halides, and a like calculation of neutral oxygen vacancies was 0.8 eV off."}, "notes": ["Charges from 0 to −2 were calculated, in a supercell of 72 atoms whose images lie 9.7 Å apart. There, at one mean-value k-point, away from Γ, VASP relaxed ten defect structures with PBEsol, and then, with r²SCAN, the best at each charge that the defect held. A relaxation stops, often at its first step in the second functional, once it is predicted to gain under 4 meV more in the first or 8 meV in the second, and that gain is counted. One that runs out of steps may have up to 50 meV left. The size correction (after Kumagai and Oba) uses a static permittivity of 27 to 32 by axis.", "Each charge's spin was chosen in PBEsol, at a k-point that splits degenerate levels, so a higher one may be the true one. Only the nearest neighbours are listed, so longer bonds may be left out.", "The remaining notes are on the crystal's structure and ground state.", "The gap in r²SCAN is typically 20 to 30% too narrow, by our tests."], "caution": "Some of these results are doubtful; see the notes after them.", "structure": {"cell": {"a": 6.856, "b": 6.871, "c": 3.238}, "sites": [["Hf", "2a", 0, 0, 0], ["Zr", "2c", 0.5, 0, 0.5], ["O", "4g", 0.3043, 0, 0], ["O", "4j", 0, 0.1935, 0.5]], "relaxed_in": "r²SCAN", "starting_structure": "a calculated one from the Materials Project"}, "values": {"stable_charges": null, "transition_levels": null, "formation_energy_with_fermi_level_at_valence_band_top_eV": null, "formation_energy_with_fermi_level_in_mid_gap_eV": null}, "ground_state": {"method": "r²SCAN", "program": "our DFT code", "energy_above_hull_meV_per_atom": 52, "magnetic_order": "none"}, "notes_on_the_results": {"notes": ["The band edges are HSE06's, by our DFT code, 5.3 eV apart. Aligned by the mean electrostatic potential, HSE06's valence-band top lies 0.70 eV below r²SCAN's, and its conduction-band bottom 0.43 eV above r²SCAN's, whose gap is 4.17 eV with the supercell's settings. These values leave out spin–orbit coupling, which hardly changes the ground state's gap. Unless it is said below, a deep level stays put while those edges move, so its depth changes by that edge's shift.", "The defect's levels aren't settled, since at a charge of 0 a run didn't finish or didn't settle.", "The study goes on without counting those runs of the defect, so none of the numbers below is settled. As the Fermi level rises through the gap, the defect's charge goes from 0 to −1, then −2. (0/−1) lies 0.01 eV above the valence-band top and 5.29 eV below the conduction-band bottom. (−1/−2) lies 4.22 eV above the valence-band top and 1.07 eV below the conduction-band bottom. At a charge of 0 the hole has a wide orbital made of the band's own states, so that hole's energy is counted from the valence-band top, and moves with it from r²SCAN to HSE06.", "At a charge of −2, it has 6 O at 2.23 to 2.27 Å, where Zr had 6 O at 2.10 Å. At a charge of −1, with one unpaired electron and 93% of the atoms' spin on one Yb, it has 6 O at 2.21 Å, where Zr had 6 O at 2.10 Å. At a charge of 0, with two unpaired electrons and 51% of the atoms' spin on one Yb, it has 6 O at 2.18 Å, where Zr had 6 O at 2.10 Å.", "Formation energy, not settled: −0.22 eV with the Fermi level in mid-gap (2.42 eV at the valence-band top and −3.94 eV at the conduction-band bottom), under the conditions of growth that favour the defect most, with chemical potentials, counted from the elements at 0 K, of −7.21 eV for Yb and −9.03 eV for Zr, in equilibrium with O₂ gas at 1000 K and 1 bar, solid ZrO₂ from the Materials Project and solid Yb₂Hf₄O₁₁ (structure by analogy). Where the energy is below zero, the defect would form until it had moved the Fermi level. These energies put the crystal 52 meV per atom above its competing phases of other formulas, so it is taken as level with them, which narrows the chemical potentials' range or fixes them.", "At a charge of −2 the defect can capture a hole from the valence-band top, which frees 4.22 eV. Its luminescence isn't settled, since its levels aren't, so these numbers are only for information. The atoms then move, by 0.7 amu^½ Å in mass-weighted distance, and give 0.59 eV to phonons, so the emission peaks at 3.63 eV. Of that relaxation, 0.34 eV is the correction for the cell's size, mostly for the ions' polarisation beyond it. The motion and its forces are only those within the cell. By the forces that set off that motion, the phonons' mean energy is 78 meV, and so the Huang–Rhys factor is 7.6. That makes the band 0.51 eV wide at half its height in the cold, and 0.53 eV at 300 K. The two states' parabolas cross 5.5 eV up, which is the classical barrier to capture without light. Any error in HSE06's gap passes into these energies.", "At a charge of 0 at least one starting structure didn't settle, or rearranged the whole cell, and is left out. Where Yb has a partly filled d or f shell, its levels are less sure, since r²SCAN misplaces such a shell. Spin–orbit coupling is left out, though it is strong in the f shell of Yb. No run was made at a positive charge, since the search stops where PBEsol shows no level of the defect's own for more holes, so such a state isn't ruled out.", "The remaining notes are on the crystal's structure and ground state.", "Another structure of this formula, one from the Materials Project in space group I4_1md, lies 15 meV per atom below the crystal."]}, "run_times": {"this_property": ["Our DFT code, r²SCAN single point (6 atoms, 128 k-points): 6 s on 4 vCPUs (AMD EPYC).", "Our DFT code, HSE06 single point (6 atoms, 64 k-points): 6 s on 16 vCPUs (AMD EPYC).", "Our DFT code, r²SCAN single point with band energies (6 atoms, 216 k-points, bands at 4 k-points): 4 s on 4 vCPUs (AMD EPYC).", "Our DFT code, r²SCAN DFPT Γ-point phonons, permittivity and Born charges with their ground state (6 atoms, 128 k-points, 128-point k-mesh for the density and further k-points of its own for the field's response): 28 s on 4 vCPUs (AMD EPYC).", "pydefect, finite-size charge corrections, 7 runs: 2 to 3 s each on 4 vCPUs, summing to 16 s.", "Its runs, timed or not, include those on the perfect crystal, and any on an element, but not those behind its hull of competing phases."]}}